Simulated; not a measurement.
{"formula": "Ba2PtIn7", "space_group": "P-4m2", "property": "relaxed structure and formation energy", "method": {"name": "r²SCAN", "program": "dft", "known_error": "On alloys and other crystals with few anions or none in our tests, it missed measured formation enthalpies by 0.05 eV per atom and volumes by 1.5% on average. Its competing phases and elements may have used any of our builds. Put on one zero, their energies agreed within 0.13 meV per atom in nine of ten, but about one magnetic run in fifty ended in another state."}, "notes": ["A learned potential took the relaxation's first steps, and DFT finished it. No distortion of lower symmetry was looked for, except any that an order of spins or orbitals brings, so the crystal may be unstable against one.", "The values with spin–orbit coupling rest on a further run, with no atom moved. All the others leave it out.", "The hull is built from a list of measured and predicted phases of these elements, in the same method. Most of those were relaxed by a learned potential and then loosely by DFT, which in a few left the potential's cell as it was.", "In our tests the cohesive energies of 22 transition metals missed by 0.4 eV per atom on average, and a compound carries its elements' errors in proportion.", "The states at the Fermi level are averaged over about 0.1 eV.", "A label such as In1 counts that element's sites, in the structure's order.", "The formation energy is relative to bcc Ba, fcc Pt and tetragonal In.", "Our list of phases has no other structure of this formula, so none was compared."], "structure": {"cell": {"a": 4.907, "c": 11.878}, "sites": [["Ba", "2g", 0, 0.5, 0.2365], ["Pt", "1a", 0, 0, 0], ["In", "1b", 0.5, 0.5, 0], ["In", "1c", 0.5, 0.5, 0.5], ["In", "1d", 0, 0, 0.5], ["In", "2g", 0, 0.5, 0.6417], ["In", "2g", 0, 0.5, 0.8842]], "relaxed_in": "r²SCAN", "before_relaxation": {"source": "a calculated one from the Alexandria database", "space_group": "P-4m2", "cell": {"a": 4.942, "c": 12.012}, "sites": [["Ba", "2g", 0, 0.5, 0.2357], ["Pt", "1a", 0, 0, 0], ["In", "1b", 0.5, 0.5, 0], ["In", "1c", 0.5, 0.5, 0.5], ["In", "1d", 0, 0, 0.5], ["In", "2g", 0, 0.5, 0.6423], ["In", "2g", 0, 0.5, 0.8831]]}}, "values": {"formation_energy_eV_per_atom": -0.535, "energy_above_hull_meV_per_atom": 74, "cohesive_energy_eV_per_atom": 3.19, "band_gap_eV": 0.0, "states_at_fermi_level_per_eV_per_atom": 0.44, "unenhanced_sommerfeld_coefficient_mJ_per_K2_per_mol_of_atoms": 1.03, "density_g_per_cm3": 7.39, "volume_Å3_per_atom": 28.6, "magnetic_order": "none", "formation_energy_with_spin_orbit_eV_per_atom": -0.53, "band_gap_with_spin_orbit_eV": 0.0, "states_at_fermi_level_with_spin_orbit_per_eV_per_atom": 0.44, "dimensions_of_bonding": 3, "is_polar": false, "nearest_neighbours_Å": {"In–In": 2.81, "Pt–In": 2.81, "Ba–Pt": 3.73}, "neighbours": {"Ba": "2 Pt at 3.73 Å and 14 In at 3.73 to 3.98 Å", "Pt": "8 In (4 at 2.81 and 4 at 3.47 Å) and 4 Ba at 3.73 Å", "In1": "4 In at 2.81 Å, 4 Pt at 3.47 Å and 4 Ba at 3.73 Å", "In2 and In3": "8 In (4 at 2.98 and 4 at 3.47 Å) and 4 Ba at 3.98 Å [distorted cuboctahedron]", "In4": "5 In (1 at 2.88 and 4 at 2.98 Å) and 4 Ba at 3.76 Å", "In5": "2 Pt at 2.81 Å, 3 In (2 at 2.81 and 1 at 2.88 Å) and 4 Ba at 3.75 Å"}, "lowest_mixture_of_other_formulas": [{"formula": "BaPt2In5", "space_group": "Immm", "share_of_atoms": 0.4, "formation_energy_eV_per_atom": -0.673, "structure_is_from": "Alexandria"}, {"formula": "BaIn4", "space_group": "I4/mmm", "share_of_atoms": 0.375, "formation_energy_eV_per_atom": -0.513, "structure_is_from": "the Materials Project"}, {"formula": "BaIn2", "space_group": "Imma", "share_of_atoms": 0.225, "formation_energy_eV_per_atom": -0.655, "structure_is_from": "the Materials Project"}], "energy_above_that_mixture_meV_per_atom": 74}, "notes_on_the_results": {"notes": ["No moments survive from a start with parallel spins."]}, "run_times": {"relaxation_and_ground_state": ["The learned potential PET-MAD, first guess at the structure, which DFT may not use (10 atoms): 9 s on 4 vCPUs (AMD EPYC).", "r²SCAN single point, 4 runs (10 atoms): from 11 s (100 k-points, light settings) to 25 s (294 k-points) on 4 vCPUs (AMD EPYC), summing to 70 s.", "r²SCAN relaxation (10 atoms, 128 k-points, 5 steps): 13 s on 16 vCPUs (AMD EPYC).", "r²SCAN single point with band energies (10 atoms, 192 k-points, bands at 102 k-points): 17 s on 16 vCPUs (AMD EPYC).", "r²SCAN single point with density of states (10 atoms, 72 k-points, 576-point k-mesh for the density of states): 29 s on 4 vCPUs (AMD EPYC).", "r²SCAN+SOC single point with density of states (10 atoms, 72 k-points, 576-point k-mesh for the density of states): 32 s on 16 vCPUs (AMD EPYC).", "Together these used 24 vCPU-minutes."]}}